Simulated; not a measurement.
{"formula": "CdTe", "space_group": "F-43m", "property": "the electronic and static permittivities, Born charges and optical vibrations at Γ", "method": {"name": "a repeat of the dielectric response, starting from the crystal as relaxed in r²SCAN+rVV10", "program": "VASP 6.6.1", "run_in": "r²SCAN+rVV10", "the_first_calculation_was_run_in": "r²SCAN+rVV10", "as_run": ["VASP calculated the response to a field from finite fields, and the vibrations at Γ from displacements in r²SCAN+rVV10, for the crystal as our DFT code relaxed it."], "by_quantity": ["birefringence: r²SCAN+rVV10, of the electrons alone, at long wavelengths; in size", "refractive index: r²SCAN+rVV10, of the electrons alone, at long wavelengths"], "the_first_calculation_in_general": "Perturbation theory gives the electronic permittivity and, except in most magnets, the Born charges. Where it can't take the ground state's functional, another stands in. Harmonic vibrations give the ions' part. Against measurements, r²SCAN's electronic permittivity was typically 5% off (HSE06's 2%), at worst 31% high or 66% low, and the top frequency 3%. Across 120 crystals, r²SCAN's static permittivity was typically 4% off below 20, and 21% above. Our DFT code gives the electrons' response and force constants. A repeat uses VASP. Our own scripts take slopes where runs give only forces or Berry phases, impose symmetry and sum rules, find the modes, and apply Gonze and Lee's formulas.", "caveats": ["VASP's response to a field is on a fixed k-mesh, and unlike our DFT code's has no test of its own error."]}, "notes": ["VASP calculated the response to a field from finite fields, and the vibrations at Γ from displacements in r²SCAN+rVV10, for the crystal as our DFT code relaxed it.", "VASP's response to a field is on a fixed k-mesh, and unlike our DFT code's has no test of its own error. We set its finite fields up to 2.5 times as strong as those from which VASP warns of tunnelling."], "values": {"electronic_permittivity": 7.47, "static_permittivity": 10.4, "refractive_index": 2.734, "birefringence": 0, "lowest_optical_vibration_at_Γ_in_cm⁻¹": 140, "highest_vibration_at_Γ_without_the_longitudinal_shift_in_cm⁻¹": 140, "highest_vibration_at_Γ_with_the_longitudinal_shift_in_cm⁻¹": 166}, "structure": {"cell": {"a": 6.52}, "sites": [["Cd", "4a", 0, 0, 0], ["Te", "4c", 0.25, 0.25, 0.25]], "relaxed_in": "r²SCAN+rVV10", "starting_structure": "a measured one from the Crystallography Open Database"}, "notes_on_the_results": {"notes": ["Electronic permittivity ε∞, with the ions held: 7.47. Well below the gap and above the vibrations, the mean gives a refractive index of 2.734.", "Born charges in e, as means over directions: Cd +2.21, Te −2.21.", "Static permittivity, with the ions free and the cell held: 10.4. The ions' part comes from the vibration at 140 cm⁻¹, whose kinetic energy is 53% Cd and 47% Te.", "Optical vibrations at Γ, without the longitudinal shift, in cm⁻¹: 140* (×3). Those marked * are infrared-active. With the field that a long polar wave brings, the highest frequency in any direction is 166 cm⁻¹."]}, "run_times": {"this_calculation": ["VASP, r²SCAN+rVV10 finite-field permittivity and Born charges with their ground state (2 atoms, 7×7×7 k-mesh): 26 min on 16 vCPUs (AMD EPYC).", "VASP, r²SCAN+rVV10 forces in one displaced cell for Γ phonons, 2 runs (2 atoms, 7×7×7 k-mesh): 27 to 40 s each on 16 vCPUs (AMD EPYC).", "Together these used 7.3 vCPU-hours."]}}